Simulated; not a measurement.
{"formula": "Ru6Ga5Sb", "space_group": "Immm", "property": "orbital make-up of the electronic states", "method": {"name": "r²SCAN, with Löwdin's projections of the states", "program": "our DFT code", "known_error": "In our tests on 61 crystals, our DFT code and VASP agreed within 0.05 eV on a centre and 1 point on a share nine times in ten, but another choice of orbitals often changes a share by 10 to 60% of itself, and typically moves a centre by 0.1 eV, or by 0.3 for an early metal's d and 0.7 for a metal's p."}, "notes": ["Our DFT code projects the states on free atoms' orbitals, made orthogonal by Löwdin's method, and our own script averages over energy, so counts and shares are approximate.", "A shell's centre is the mean energy of the middle 80% of its filled states, over all its element's atoms, and its marks are the means around their 10% and 90% points. Its count includes its share of the bonds, so a formally empty shell has one too.", "Energies are from the Fermi level, and states are counted down to −12 eV, or −17 for Ga 4s, Ga 4p, Sb 5s and Sb 5p. A shell may have gaps between its marks, so its centre is a mean and needn't be a level. Weight in a distant band can pull a mark far out, and the centre too.", "Densities of states are of both spins, and are converged to about 5%, except beside narrow peaks and in dips. Those at the Fermi level are averaged over about 0.1 eV, so beside a steep edge they take in its tail.", "The rest of the states lies in shells that aren't named, such as most elements' outer s, or in no orbital, as between the atoms. Most metals' empty p shells aren't projected on, so their neighbours' counts and shares take in part of that weight.", "These states are calculated without spin–orbit coupling, which would split Sb 5p."], "values": {"filled_shells": {"Ru 4d": {"electrons_per_atom": 7.5, "centre_eV": -2.11, "lower_mark_eV": -5.1, "upper_mark_eV": -0.4}, "Ga 4s": {"electrons_per_atom": 1.0, "centre_eV": -7.48, "lower_mark_eV": -9.4, "upper_mark_eV": -4.5}, "Ga 4p": {"electrons_per_atom": 2.0, "centre_eV": -4.04, "lower_mark_eV": -8.3, "upper_mark_eV": -1.2}, "Sb 5s": {"electrons_per_atom": 1.3, "centre_eV": -11.03, "lower_mark_eV": -12.1, "upper_mark_eV": -6.8}, "Sb 5p": {"electrons_per_atom": 2.9, "centre_eV": -5.16, "lower_mark_eV": -8.0, "upper_mark_eV": -2.1}}, "states_at_the_fermi_level_per_eV_per_atom": 0.66, "mean_states_per_eV_per_atom_in_ranges_from_the_fermi_level": {"−1.5 to 0 eV": 1.13, "−0.3 to 0 eV": 0.88, "0 to 0.3 eV": 0.38, "0 to 1.5 eV": 0.25}, "shares_at_the_fermi_level_percent": {"Ru 4d": 86, "Ga 4p": 7, "Ga 4s": 2, "Sb 5p": 1, "the rest": 3}, "states_at_the_fermi_level_per_eV_per_atom_of_its_element": {"Ru 4d": 1.13, "Ga 4s": 0.037, "Ga 4p": 0.11, "Sb 5s": 0.037, "Sb 5p": 0.1}}, "structure": {"cell": {"a": 4.291, "b": 6.069, "c": 12.883}, "sites": [["Ru", "4g", 0, 0.2464, 0], ["Ru", "8l", 0, 0.2511, 0.3327], ["Ga", "2b", 0, 0.5, 0.5], ["Ga", "4i", 0, 0, 0.167], ["Ga", "4j", 0.5, 0, 0.3291], ["Sb", "2c", 0.5, 0.5, 0]], "relaxed_in": "r²SCAN", "starting_structure": "a calculated one from the Alexandria database"}, "ground_state": {"method": "r²SCAN", "program": "our DFT code", "energy_above_hull_meV_per_atom": 25, "magnetic_order": "none"}, "notes_on_the_results": {"notes": ["Within 1.5 eV of the Fermi level the density of states, per eV and atom and averaged over about 0.1 eV, is highest (1.40) at −0.80 eV. It stays above half of that from −2.28 to −0.03 eV, which reaches beyond those 1.5 eV. Within 1.5 eV of the Fermi level it is lowest (0.18) at +1.20 eV."]}, "run_times": {"this_property": ["Our DFT code, r²SCAN single point with density of states (12 atoms, 9×9×9 k-mesh, 16×16×16 k-mesh for the density of states): 1.9 min on 16 vCPUs (Intel Xeon)."]}}